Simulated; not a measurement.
{"formula": "TlCuPaS3", "space_group": "Cmcm", "property": "refractive index and optical absorption", "method": {"name": "r²SCAN by independent particles, moved to HSE06's gap, without excitons, local fields, phonons or spin–orbit coupling", "program": "dft", "known_error": "In our test on PbTe, whose gap spin–orbit coupling nearly closes, this method falsely made it a solar cell of 28% efficiency."}, "notes": ["Spin–orbit coupling, which is left out, splits a partly filled f shell, and may change the gap and this spectrum markedly.", "The onsets share the error of HSE06's gap. We have no test on such magnets, and in our tests on four magnetic dioxides of actinides HSE06 missed the measured gap by 0.3 eV on average.", "The remaining notes are on the crystal's structure and ground state.", "Few compounds of Pa have been made, so a missing competing phase is likelier than usual.", "A partly filled 5f shell has several states in r²SCAN, and a calculation can end in one that is up to 0.1 eV per atom above the lowest, with another gap and another ranking of the magnetic orders.", "r²SCAN puts the filled 5f levels of protactinium too high and the empty ones too low, so the real gap may be much wider than r²SCAN's.", "The ground state's two gaps alone don't show whether spin–orbit coupling has inverted the bands.", "With spin–orbit coupling a gap in r²SCAN is usually too narrow, unless the bands are inverted, so it needn't be nearer the real one than the gap without.", "r²SCAN can choose the wrong magnetic order, or give one to a crystal that really has none."], "caution": "Some of these results are doubtful; see the notes after them.", "structure": {"cell": {"a": 4.023, "b": 14.009, "c": 10.452}, "sites": [["Tl", "4c", 0, 0.2552, 0.25], ["Cu", "4c", 0, 0.5351, 0.25], ["Pa", "4a", 0, 0, 0], ["S", "4c", 0, 0.9406, 0.25], ["S", "8f", 0, 0.3755, 0.5645]], "relaxed_in": "r²SCAN", "starting_structure": "a calculated one from the Open Quantum Materials Database"}, "values": {"refractive_index_at_long_wavelengths": 2.48, "electronic_permittivity": 6.15, "refractive_index_at_589_nm": 2.66, "refractive_index_at_589_nm_by_polarisation": {"along a": 2.75, "along b": 2.49, "along c": 2.72}, "birefringence_at_long_wavelengths": 0.181, "birefringence_at_589_nm": 0.255, "abbe_number": null, "onset_of_direct_absorption_at_1_per_μm_eV": 2.3, "onset_above_band_gap_eV": 0.06, "onset_of_direct_absorption_at_10_per_μm_eV": 2.61, "direct_absorption_at_589_nm_per_μm": 0, "efficiency_of_an_ideal_solar_cell_0.5_μm_thick_by_direct_absorption_percent": 15.3}, "ground_state": {"method": "r²SCAN", "program": "dft", "energy_above_hull_meV_per_atom": 0, "magnetic_order": "antiferromagnetic"}, "notes_on_the_results": {"notes": ["Spin–orbit coupling takes much of r²SCAN's gap, so this spectrum, which lacks it, may be far from the real one.", "Every transition is moved up by 1.59 eV, which makes the least direct gap 2.26 eV, as in HSE06. The band gap in HSE06 is 2.24 eV, and without phonons nothing is absorbed between the two.", "The transition across r²SCAN's least direct gap is forbidden or nearly so: its Kane energy 2|p|²/m is under 0.01 eV. The first transition at that point whose mean Kane energy is 1 eV or more lies 2.97 eV higher.", "The polarisations' onsets lie close together: their spread, from where one reaches 1 per μm to where all do, is 0.05 eV.", "Up to 9 eV, the mean ε₂, smoothed by 0.1 eV, has peaks of 1.4 at 2.6 eV and 9.2 at 7.3 eV.", "The mean index rises by 0.2651 from 656 to 486 nm, for an Abbe number of 6.3, which doesn't count, since the crystal absorbs at or near those wavelengths.", "Sunlight (AM1.5G) offers 10.0 mA/cm² above the band gap of 2.24 eV, of which a film 500 nm thick on a mirror, with no reflection at its front, absorbs 8.6. With only the radiative loss of a perfect absorber with that gap, a film's efficiency would be 15.3%. That is as uncertain as the absorption near the edge.", "The shift exceeds the gap that it corrects, so the strength of the absorption near the edge is uncertain. Where that absorption is strong, the index is uncertain too, even at long wavelengths. In a magnet one shift for all transitions is crude, and those within an ion's own shell, which colour many such crystals, are missing. With Tl and Pa, spin–orbit coupling could lower the edge by anything from almost nothing to about 1.2 eV, and no value from this spectrum is corrected for that. If p, d or f levels of Tl and Pa form a band edge, spin–orbit coupling mixes them, which can brighten a weak or forbidden transition, though not one that parity forbids. r²SCAN misplaces the f levels of Pa, so the transitions from or to them are unreliable.", "The remaining notes are on the crystal's structure and ground state.", "The ground state's moments on protactinium are the spins alone, without the orbital moments that spin–orbit coupling brings. The real moments on protactinium, and their order, may be quite different, or they may vanish."]}, "run_times": {"this_property": ["HSE06 single point with band energies, with its SCF unconverged (24 atoms, 12 k-points, bands at 8 k-points, spin-polarised): 3.2 min on 16 vCPUs (Intel Xeon).", "HSE06 single point with band energies, 2 runs (24 atoms, 12 k-points, bands at 8 k-points, spin-polarised): 19 to 51 min each on 16 vCPUs (AMD EPYC).", "PBEsol+U single point, with its SCF unconverged (24 atoms, 6 k-points, spin-polarised): 4.7 min on 4 vCPUs (Intel Xeon).", "PBEsol+U single point, 2 runs (24 atoms, 6 k-points, spin-polarised): 19 s to 5.9 min each on 4 vCPUs (AMD EPYC).", "PBEsol+U search for the lowest filling of the orbitals (24 atoms, 6 k-points, spin-polarised, light settings): 2.8 min on 4 vCPUs (AMD EPYC).", "r²SCAN single point with independent-particle optics, 2 runs (24 atoms, 72 k-points, spin-polarised): 8.8 min (1 k-point for the optics, 84 empty bands) and 29 min (156 empty bands, k·p interpolation between the k-points) on 16 vCPUs.", "Together these used 30 vCPU-hours."]}}